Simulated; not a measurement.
{"formula": "SrCaTe2", "space_group": "P4/mmm", "property": "refractive index and optical absorption", "method": {"name": "r²SCAN with spin–orbit coupling, by independent particles, with the shift that would give HSE06's gap without the coupling, and without excitons, local fields or phonons", "program": "dft", "known_error": "In our tests it missed 15 measured gaps of compounds of Tl, Pb or Bi by 0.4 eV on average, mostly too low, and eight refractive indices were 4% too high."}, "notes": ["Each transition is smeared by 0.1 eV, which limits how well an onset is placed.", "The onsets share the error of HSE06's gap. In our tests on 150 semiconductors to which it gave 1 to 4 eV, HSE06 missed the measured gap by 0.3 eV on average, and was up to about 1 eV too narrow in ionic ones.", "The remaining notes are on the crystal's structure and ground state.", "The gap in r²SCAN+rVV10 is typically 20 to 30% too narrow, by our tests.", "With spin–orbit coupling a gap in r²SCAN+rVV10 is usually too narrow, so it needn't be nearer the real one than the gap without."], "caution": "Some of these results are doubtful; see the notes after them.", "structure": {"cell": {"a": 4.609, "c": 6.517}, "sites": [["Sr", "1a", 0, 0, 0], ["Ca", "1d", 0.5, 0.5, 0.5], ["Te", "1b", 0, 0, 0.5], ["Te", "1c", 0.5, 0.5, 0]], "relaxed_in": "r²SCAN+rVV10", "starting_structure": "a calculated one from the Alexandria database"}, "values": {"refractive_index_at_long_wavelengths": 2.38, "electronic_permittivity": 5.67, "refractive_index_at_589_nm": 2.57, "birefringence_at_long_wavelengths": 0.001, "birefringence_at_589_nm": 0.001, "abbe_number": null, "onset_of_direct_absorption_at_1_per_μm_eV": 2.97, "onset_above_band_gap_eV": 0.88, "onset_of_direct_absorption_at_10_per_μm_eV": 3.31, "direct_absorption_at_589_nm_per_μm": 0.0052, "efficiency_of_an_ideal_solar_cell_0.5_μm_thick_by_direct_absorption_percent": 3.8}, "ground_state": {"method": "r²SCAN+rVV10", "program": "dft", "energy_above_hull_meV_per_atom": 22, "magnetic_order": "none"}, "notes_on_the_results": {"notes": ["Every transition is moved up by 0.35 eV, which without the coupling would make the least direct gap 2.37 eV, as in HSE06. The coupling narrows r²SCAN's least direct gap by 0.28 eV, to 1.75 eV, which the shift makes 2.09 eV. It narrows r²SCAN's band gap by 0.28 eV, and the same change turns the 2.37 eV in HSE06 into 2.09 eV.", "Direct absorption that is under 1 per μm, but can still matter in a thick piece, begins at the least direct gap of 2.09 eV.", "The polarisations' onsets lie close together: their spread, from where one reaches 1 per μm to where all do, is 0.01 eV.", "Up to 9 eV, the mean ε₂, smoothed by 0.1 eV, has a peak of 8.8 at 5.5 eV.", "Light of 589 nm lies above the direct gap, so the index there is the real part of a complex one, which we haven't tested and which can change fast with the wavelength. The mean index rises by 0.1738 from 656 to 486 nm, for an Abbe number of 9.0, which doesn't count, since the crystal absorbs at or near those wavelengths.", "Sunlight (AM1.5G) offers 12.6 mA/cm² above the band gap of 2.09 eV, of which a film 500 nm thick on a mirror, with no reflection at its front, absorbs 2.4. With only the radiative loss of a perfect absorber with that gap, a film's efficiency would be 3.8%.", "Without the coupling, by the same functional and shift, absorption would reach 1 per μm at 3.16 eV, which is 0.79 eV above its band gap of 2.37 eV; the index at 589 nm would be 2.55; a film's efficiency would be 2.8%.", "The remaining notes are on the crystal's structure and ground state.", "Another structure of this formula, one from Alexandria in space group R-3m, lies 16 meV per atom below the crystal."]}, "run_times": {"this_property": ["r²SCAN single point, 2 runs (4 atoms): 5 s (64 k-points) and 7 s (256 k-points) on 4 vCPUs (AMD EPYC).", "r²SCAN single point with band energies, 3 runs (4 atoms, 64 k-points): from 5 s (bands at 7 k-points) to 10 s (bands at 66 k-points) on 4 vCPUs (AMD EPYC), summing to 21 s.", "HSE06 single point with band energies (4 atoms, 64 k-points, bands at 1 k-point): 5 s on 16 vCPUs (AMD EPYC).", "r²SCAN+SOC single point with band energies (4 atoms, 64 k-points, with a search for the band edges over many further k-points): 6 s on 16 vCPUs (AMD EPYC).", "r²SCAN+SOC single point with independent-particle optics (4 atoms, 245 k-points, 30,625-point k-mesh for the optics, 122 bands): 7.9 min on 16 vCPUs (AMD EPYC).", "r²SCAN single point with independent-particle optics (4 atoms, 245 k-points, 30,625-point k-mesh for the optics, 61 bands): 63 s on 16 vCPUs (AMD EPYC).", "r²SCAN single point with independent-particle optics (4 atoms, 108 k-points, 61 bands, k·p interpolation between the k-points): 26 s on 4 vCPUs (AMD EPYC).", "Together these used 2.5 vCPU-hours."]}}